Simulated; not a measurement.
{"formula": "K2SeBr6", "space_group": "P4/mnc", "property": "Bader charges", "method": {"name": "r²SCAN+rVV10, with Bader's analysis of the density", "program": "our DFT code", "known_error": "In our tests on over 100 crystals, our DFT code's and VASP's mean charges of an element differed by 0.01 e in the median, and by about 0.3 e at most, in perchlorates, where our DFT code's match a calculation with all the electrons."}, "notes": ["A Bader charge is not an oxidation state: in a salt it's usually smaller, and in an alloy it also counts how the atoms share the space.", "Our own script averages the atoms' charges, and gives any maximum of the density on a bond between two like atoms of a non-metal or metalloid to those atoms.", "The remaining notes are on the crystal's structure and ground state.", "The gap of a halide in r²SCAN+rVV10 is typically 25 to 35% too narrow, by our tests."], "structure": {"cell": {"a": 7.163, "c": 10.763}, "sites": [["K", "4d", 0, 0.5, 0.25], ["Se", "2a", 0, 0, 0], ["Br", "4e", 0, 0, 0.2403], ["Br", "8h", 0.2053, 0.2957, 0]], "relaxed_in": "r²SCAN+rVV10", "starting_structure": "a calculated one from the Materials Cloud three-dimensional crystals database, as copied in the data set Massive Atomic Diversity"}, "values": {"mean_charges_e": {"K": 0.87, "Se": 0.86, "Br": -0.43}, "mean_basin_volumes_Å3": {"K": 22.4, "Se": 15.6, "Br": 35.9}}, "ground_state": {"method": "r²SCAN+rVV10", "program": "our DFT code", "energy_above_hull_meV_per_atom": 0, "magnetic_order": "none"}, "run_times": {"this_property": ["Our DFT code, r²SCAN+rVV10 single point with Bader charges (18 atoms, 72 k-points): 34 s on 4 vCPUs (AMD EPYC)."]}}